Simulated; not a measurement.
{"formula": "BaCuSeF", "space_group": "P4/nmm", "property": "electronic permittivity and Born charges", "method": {"name": "HSE06 perturbation theory, with the ions held, on the structure from r²SCAN", "program": "dft", "known_error": "In our tests of HSE06 on 19 crystals without moments, the electronic permittivity was typically 2% from the measured one, and at worst 35% too low."}, "notes": ["The indices and the reflectance, at normal incidence, hold well below the gap and above the vibrations, and the polarisability is by Clausius and Mossotti's relation. A single permittivity is a mean over directions, and the single index and the reflectance follow from the mean electronic permittivity. The principal indices are listed lowest first, and the birefringence is their spread.", "Tensors have x along a and y in the plane of a and b, and a Born tensor is that of the atom at its site's listed position, with a row for each direction of the field.", "The structure's stability wasn't tested in HSE06.", "The remaining notes are on the crystal's structure and ground state.", "r²SCAN puts Cu's and Ag's filled d levels too high, so such a compound's gap is typically 0.6 to 1.1 eV too narrow, and can close."], "values": {"electronic_permittivity": 5.03, "refractive_index": 2.24, "principal_refractive_indices": [2.014, 2.348, 2.348], "birefringence": 0.334, "reflectance_below_the_gap": 0.147, "electronic_polarisability_Å3_per_formula_unit": 11.2, "electronic_permittivity_tensor": [[5.51, 0, 0], [0, 5.51, 0], [0, 0, 4.06]], "born_charges_e": [{"site": "Ba", "mean": 2.96, "tensor": [[2.73, 0, 0], [0, 2.73, 0], [0, 0, 3.41]]}, {"site": "Cu", "mean": 0.85, "tensor": [[1.13, 0, 0], [0, 1.13, 0], [0, 0, 0.31]]}, {"site": "Se", "mean": -2.09, "tensor": [[-2.45, 0, 0], [0, -2.45, 0], [0, 0, -1.37]]}, {"site": "F", "mean": -1.71, "tensor": [[-1.4, 0, 0], [0, -1.4, 0], [0, 0, -2.34]]}]}, "structure": {"origin_choice": 2, "cell": {"a": 4.221, "c": 9.174}, "sites": [["Ba", "2c", 0.25, 0.25, 0.3289], ["Cu", "2a", 0.75, 0.25, 0], ["Se", "2c", 0.25, 0.25, 0.8484], ["F", "2b", 0.75, 0.25, 0.5]], "relaxed_in": "r²SCAN", "starting_structure": "a calculated one from the Materials Project"}, "ground_state": {"method": "r²SCAN", "program": "dft", "energy_above_hull_meV_per_atom": 0, "magnetic_order": "none"}, "run_times": {"this_property": ["HSE06 single point (8 atoms, 32 k-points): 30 s on 16 vCPUs (AMD EPYC).", "HSE06 DFPT permittivity and Born charges with their ground state (8 atoms, 32 k-points, 128-point k-mesh for the field's response in a reduced basis, 18-point k-mesh for the exact exchange in that response): 5.1 min on 32 vCPUs (AMD EPYC).", "Together these used 2.8 vCPU-hours."]}}